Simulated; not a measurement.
{"material": "amorphous Ge₄₄As₂₁Se₃₅", "nominal_atomic_percent": {"As": 21.0, "Ge": 44.0, "Se": 35.0}, "how_its_cells_were_made": "A learned potential (a NEP) cooled 6 melts of about 100 atoms (starting temperature 1200 K) at 0.7 K/ps, under 0.3 GPa, and another, PET-MAD, annealed them. VASP, in r²SCAN+rVV10 without spin, then relaxed each glass's atoms and volume at 0 K. The melts were cooled under a load, which was chosen to bring six trial glasses near their measured densities. So fast a quench leaves more disorder than a real glass has, and the composition may really crystallise or unmix.", "cell": "Number 5 of 6. One cell's values scatter about the glass's.", "atoms_in_the_cell": {"As": 20, "Ge": 43, "Se": 34}, "structure": {"method": "A learned potential's quench, last relaxed in r²SCAN+rVV10 by our DFT code.", "cubic_cell_side_angstrom": 13.629, "positions_angstrom": {"As": [[4.9, 8.38, 4.14], [8.32, 6.44, 7.27], [13.36, 10.76, 11.79], [10.17, 9.8, 8.68], [9.3, 3.28, 4.97], [2.26, 10.12, 9.12], [12.6, 10.09, 8.47], [4.62, 7.6, 7.48], [11.57, 4.37, 1.28], [1.91, 7.92, 2.63], [11.78, 11.71, 5.56], [11.51, 0.41, 4.76], [0.59, 11.73, 5.19], [1.1, 12.69, 7.44], [8.74, 6.88, 3.21], [4.07, 8.96, 1.86], [13.09, 8.72, 10.49], [13.54, 0.62, 3.18], [1.59, 10.11, 13.24], [10.47, 5.43, 7.86]], "Ge": [[2.38, 1.97, 8.95], [2.43, 7.64, 8.75], [8.1, 5.19, 11.89], [6.94, 5.94, 1.86], [9.09, 12.15, 9.81], [9.2, 3.6, 9.22], [4.96, 6.1, 3.29], [0.54, 6.08, 7.9], [10.62, 8.41, 10.71], [6.4, 10.66, 9.88], [4.03, 3.94, 11.71], [9.41, 12.95, 3.57], [4.26, 0.68, 0.77], [2.52, 4.68, 0.12], [9.98, 5.95, 10.43], [10.57, 10.66, 3.46], [11.85, 1.87, 6.77], [3.34, 13.21, 6.59], [9.75, 3.21, 2.55], [0.85, 7.93, 0.45], [13.01, 2.32, 1.39], [1.34, 1.93, 4.78], [11.0, 3.34, 12.72], [4.58, 9.97, 8.26], [1.45, 4.38, 4.35], [10.3, 13.19, 13.5], [0.63, 1.46, 7.14], [6.18, 2.43, 3.59], [10.11, 1.3, 8.49], [6.03, 11.94, 2.68], [3.13, 9.71, 11.37], [6.15, 4.71, 10.4], [2.68, 5.6, 2.48], [11.42, 4.15, 5.88], [4.23, 1.5, 12.08], [5.52, 6.99, 9.65], [3.52, 11.25, 3.05], [13.26, 8.3, 6.88], [11.76, 10.08, 13.46], [7.31, 8.81, 3.75], [4.96, 13.13, 9.63], [9.56, 8.46, 6.69], [8.1, 5.41, 5.06]], "Se": [[7.49, 3.63, 1.67], [6.79, 6.75, 13.32], [6.88, 3.59, 8.4], [4.47, 1.37, 7.85], [1.4, 2.56, 0.08], [8.2, 10.08, 5.59], [6.3, 0.88, 11.09], [5.05, 10.91, 11.96], [12.79, 5.05, 4.06], [7.22, 13.09, 4.53], [3.41, 0.73, 4.51], [2.34, 5.45, 6.26], [4.24, 2.73, 2.04], [6.39, 13.32, 0.78], [4.86, 11.42, 6.35], [7.53, 10.21, 1.84], [11.31, 13.48, 9.91], [8.31, 13.49, 7.87], [0.73, 5.94, 12.82], [2.39, 4.11, 9.95], [8.74, 2.83, 12.28], [11.88, 11.87, 1.42], [12.18, 1.18, 12.95], [11.46, 8.13, 5.28], [5.73, 4.62, 5.03], [9.3, 0.91, 1.74], [2.55, 0.3, 10.77], [3.5, 7.27, 11.09], [7.3, 8.39, 10.29], [9.66, 9.85, 12.42], [1.35, 9.49, 5.67], [12.13, 8.05, 0.94], [11.94, 4.52, 10.89], [2.6, 12.75, 1.25]]}}, "density": {"method": "The volume that VASP's r²SCAN+rVV10 gave after the learned potential's quench.", "known_error": "It was about 4% under the measured density in 32 chalcogenide glasses and films.", "g_per_cm3": 4.79}, "thermal_conductivity": {"method": "Calculated by the harmonic theory of Allen and Feldman, in r²SCAN+rVV10 without spin, by our plane-wave PAW DFT code. That relaxed the cell's atoms again at its volume, to 0.003 eV/Å, and found its force constants by perturbation theory, at 300 eV and Γ. They were interpolated to 4×4×4 wavevectors. The long-ranged forces of the Born charges are left out in this cell, and the levels there are smeared by 0.05 eV. A mode's diffusivity sums its couplings to the others by the heat flux, and we gave that sum's delta function a Gaussian's standard deviation of 0.49 meV, which is four spacings of the lower half of the modes. The modes have Bose–Einstein statistics, and the structure is frozen at every temperature. Anharmonicity, the long free paths of sound waves, any electrons' heat and a film's interfaces are left out.", "known_error": "It usually reads low, and it failed its check on changes. For about 35 chalcogenide glasses and films at room temperature, it gave a median of about 0.75 of the measured value, and 0.6 to 1.15 for eight in ten. Most bulk selenides read about 0.7, as did Ge₂Sb₂Te₅, the best-measured film, while one laboratory's films and two Te-rich glasses mostly read high. It followed the changes among bulk Ge–Ga–Se glasses, but among like tellurides it did worse than assuming none. Other temperatures are unchecked, and many such glasses soften or crystallise below 600 K.", "at_300_k_w_per_m_k": 0.2, "along_x_y_and_z_at_300_k_w_per_m_k": [0.188, 0.217, 0.194], "by_temperature_w_per_m_k": {"100 K": 0.175, "150 K": 0.189, "200 K": 0.195, "250 K": 0.198, "300 K": 0.2, "400 K": 0.201, "500 K": 0.202, "600 K": 0.203}, "notes_on_the_results": {"cautions": ["Its response to a field was very uneven, or off by over 10% by the program's estimate, so it was run again without the field."]}}, "run_times": ["r²SCAN+rVV10 relaxation, perturbation theory with a field and Allen–Feldman sums in our DFT code (97 atoms): 836 s on 16 vCPUs (AMD EPYC).", "r²SCAN+rVV10 relaxation, perturbation theory and Allen–Feldman sums in our DFT code (97 atoms): 772 s on 16 vCPUs (AMD EPYC)."]}